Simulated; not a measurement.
{"film": "hydrogenated amorphous silicon carbonitride (SiCN:H) with 39% H", "guest": "Pd", "method": "Plane-wave PAW DFT in our DFT code, at Γ, in fixed periodic cells with one added atom of the guest. Many starts were proposed by a learned potential, and r²SCAN found every structure here, with a cutoff of 330 eV, coarse grids and a held total spin. Energies are single points at those structures, with a free spin and the program's search for lower electronic states, in r²SCAN, r²SCAN+rVV10 and PBEsol at 570 eV, and in HSE06 and DD-PBE0 at 510 eV. (The cutoffs are smooth, and the program's warnings quote their upper ends, 10% higher.) Another method may prefer another site, spin or path than r²SCAN's. DD-PBE0 is PBE0 with 1/ε∞ of exact exchange, here 0.3. A full shell with a wide gap was tested for a magnetic state only in r²SCAN. There is no spin–orbit coupling, and no thermal or zero-point term. A cell's highest filled and lowest empty Kohn–Sham levels are given where they lie at the guest, shifted for its images, which can put them outside the gap.", "cells": "The film is modelled by 5 periodic cells, with no surface, which were chosen from 12 for a low energy and a wide gap. Each was built from chosen groups, with no dangling bond, by Wooten, Winer and Weaire's bond switching on our own rough springs, at a chosen 1.9 g/cm³, so its chemistry is assumed, and a deposited film has more defects. The learned potential PET-MAD-S 1.6 then relaxed each, with or without a brief anneal, and kept whichever of 50 or more local disturbances lowered it, and r²SCAN+rVV10 relaxed it to zero stress. This record uses 4 of them.", "check_against_measurements": "We found no measured energy of solution or charge level to check these against. Ten ions' bonds in silica, two silicate glasses and As₂Se₃ were a mean of 3.7% from those in X-ray absorption, and mostly too long, which missed our mark of 3%. The measured ions have compensating charges nearby, which these lack, and six are in a glass of another composition.", "known_errors": "Cells scatter by a median 0.14 eV, and in 10 trials another seed's first search moved the stablest energy by a mean of 0.15 eV (each about 6% of a typical one), and at worst by 0.65 eV. In cells four times as large, 9 energies at charge +1 moved by a mean of 0.02 eV (about 1%), 16 at +2 by 0.10 eV (2%), and 10 at higher charges by 0.25 eV (5%), and at worst by 0.53 eV. About a tenth of charged sites have a potential that is centred away from the guest, and can be further off. VASP's r²SCAN, at the same structures, differed from 21 energies of solution by a mean of 0.04 eV (1.5%). A search twice as hard found a site over 0.1 eV lower for 16 of 81 charges, and ended that much higher for 3. Real films have rarer and deeper sites, and other defects, than a few small cells do, and their density may differ.", "film_alone": {"atoms_in_a_cell": {"Si": 36, "N": 22, "C": 28, "H": 54}, "density_g_per_cm3": 1.89, "r²SCAN_permittivity_at_Γ_as_a_median_of_three_cells": {"static": 4.92, "optical": 3.31}, "gap_at_Γ_eV": {"r²SCAN": 4.04, "r²SCAN+rVV10": 3.95, "PBEsol": 3.52, "HSE06": 4.76, "DD-PBE0": 5.89}}, "definitions": "An energy of solution is that of moving one atom from its own crystal (fcc Pd, relaxed in each semilocal method on a dense mesh), or from the vacuum, to the lowest site found in a cell. Any electrons go to or from the middle of that method's gap. A real contact sets another Fermi level, and each eV higher adds the charge × 1 eV, so a negative energy needn't mean that the metal dissolves. A charge is the whole cell's, and needn't be the guest's oxidation state. Its images are corrected by Kumagai and Oba's scheme. Charges from −1 to +2 were tried. A learned potential relaxed over 100 starts in a cell, in its voids and its bonds, and at each charge r²SCAN relaxed the lowest few and some others. In cell 3 r²SCAN also started from low sites found there for Pt. The guest replaces no atom, so a slow reaction with the film could end lower. A charge has values only if r²SCAN leaves no loose electron, hole or spin in the film in at least half of the cells, though the film's own bonds may take up or give a pair of electrons. A level under 0 or over the gap lies in a band. Two of the film's atoms count as bonded up to 0.33 Å over their covalent radii's sum, unless both are Si, Ge, B or P and they share two or more N, O or C neighbours. A bond is listed as broken or made only if their distance also changes by over 0.5 Å, and a metal's contacts with metals, Si or Ge aren't listed.", "stablest_charge_at_mid-gap": {"r²SCAN": "0", "r²SCAN+rVV10": "0", "PBEsol": "0", "HSE06": "0", "DD-PBE0": "0"}, "its_mean_energy_of_solution_eV": {"from_its_crystal": {"r²SCAN": 0.83, "r²SCAN+rVV10": 0.84, "PBEsol": 0.84}, "from_the_free_atom": {"r²SCAN": -3.26, "r²SCAN+rVV10": -3.6, "PBEsol": -3.6, "HSE06": -2.41, "DD-PBE0": -2.33}}, "references'_moments_μB": {"an_atom_of_its_crystal": {"r²SCAN": 0.4, "r²SCAN+rVV10": 0.4, "PBEsol": 0.2}}, "mean_charge_levels_over_the_valence_edge_eV": {"r²SCAN": {"+2/0": 0.46, "0/−1": 3.24}, "r²SCAN+rVV10": {"+2/0": 0.47, "0/−1": 3.22}, "PBEsol": {"+2/0": 0.44, "0/−1": 3.02}, "HSE06": {"+2/0": 0.99, "0/−1": 3.84}, "DD-PBE0": {"+2/0": 1.59, "0/−1": 4.47}}, "methods_agree_on": {"the_stablest_charge": true, "the_sign_from_its_crystal": true, "the_sign_from_the_free_atom": true}, "by_charge": {"−1": {"mean_from_its_crystal_eV": {"r²SCAN": 2.05, "r²SCAN+rVV10": 2.08, "PBEsol": 2.11}, "mean_from_the_free_atom_eV": {"r²SCAN": -2.04, "r²SCAN+rVV10": -2.36, "PBEsol": -2.33, "HSE06": -0.95, "DD-PBE0": -0.81}, "r²SCAN_lowest_sites": {"cell 1": {"charge_correction_in_that_eV": 0.38, "film's_bonds_changed": {"broken": {"Si–H": 1}}, "neighbours_Å": "H 1.60, Si 2.28, N 2.29", "guest's_Bader_charge_e": -0.39, "cell's_moment_μB": 1.0, "guest's_Hirshfeld_moment_μB": 0.38, "highest_filled_level": {"over_the_film's_valence_edge_eV": 3.51, "share_on_the_guest": 0.3}, "lowest_empty_level": {"over_the_film's_valence_edge_eV": 4.35, "share_on_the_guest": 0.27}}, "cell 2": {"from_its_crystal_eV": 2.49, "charge_correction_in_that_eV": 0.34, "film's_bonds_changed": {"broken": {"Si–C": 1}}, "neighbours_Å": "C 2.11, Si 2.27, N 2.48", "guest's_Bader_charge_e": -0.28, "cell's_moment_μB": 1.0, "guest's_Hirshfeld_moment_μB": 0.33, "highest_filled_level": {"over_the_film's_valence_edge_eV": 3.23, "share_on_the_guest": 0.29}, "lowest_empty_level": {"over_the_film's_valence_edge_eV": 4.1, "share_on_the_guest": 0.29}, "atoms_within_3.6_Å_of_the_guest_xyz": "C -1.35 -1.15 1.14; Si -0.44 -1.75 -1.37; N 2.10 0.75 -1.06; H -1.52 -0.69 2.13; Si 2.55 -1.00 -0.94; H 1.27 1.07 2.63; C 1.44 -2.07 -1.89; H -0.31 2.31 -2.14; N 2.67 -1.60 0.69; Si -0.71 -2.89 1.27; Si -3.01 -1.25 0.30; H 0.80 -0.54 3.15; H 0.85 3.20 0.74; Si 1.65 1.36 -2.68; C 1.65 0.14 3.06; H -2.49 0.66 -2.41; Si 2.89 2.06 -0.10; C -0.71 -3.47 -0.52"}, "cell 3": {"from_its_crystal_eV": 2.39, "charge_correction_in_that_eV": 0.35, "film's_bonds_changed": {"broken": {"Si–C": 1}}, "neighbours_Å": "C 2.11, Si 2.24", "guest's_Bader_charge_e": -0.53, "cell's_moment_μB": 1.0, "guest's_Hirshfeld_moment_μB": 0.43, "highest_filled_level": {"over_the_film's_valence_edge_eV": 2.5, "share_on_the_guest": 0.34}, "lowest_empty_level": {"over_the_film's_valence_edge_eV": 3.49, "share_on_the_guest": 0.37}, "atoms_within_3.6_Å_of_the_guest_xyz": "C 1.27 0.67 1.55; Si -1.68 1.38 -0.53; H 1.57 -0.24 2.07; H 2.13 1.14 1.08; H 0.18 -2.50 0.87; H 2.26 -1.42 -0.06; H -0.22 1.24 -2.51; H 0.57 -1.78 -2.12; H -1.99 -2.35 -0.24; Si 0.23 1.77 2.55; H -2.37 1.19 -1.82; N -1.36 1.07 2.87; C -0.41 -2.90 1.71; H -0.15 -2.29 2.57; N -1.36 3.11 -0.83; C -3.20 1.37 0.66; H -3.33 -0.90 -0.92"}, "cell 4": {"from_its_crystal_eV": 1.06, "charge_correction_in_that_eV": 0.36, "film's_bonds_changed": {"broken": {"Si–C": 2}}, "neighbours_Å": "C 2.17, Si 2.24, Si 2.41, C 2.43", "guest's_Bader_charge_e": -0.46, "cell's_moment_μB": 1.0, "guest's_Hirshfeld_moment_μB": 0.36, "highest_filled_level": {"over_the_film's_valence_edge_eV": 2.23, "share_on_the_guest": 0.32}, "lowest_empty_level": {"over_the_film's_valence_edge_eV": 3.08, "share_on_the_guest": 0.35}}}}, "0": {"mean_from_its_crystal_eV": {"r²SCAN": 0.83, "r²SCAN+rVV10": 0.84, "PBEsol": 0.84}, "mean_from_the_free_atom_eV": {"r²SCAN": -3.26, "r²SCAN+rVV10": -3.6, "PBEsol": -3.6, "HSE06": -2.41, "DD-PBE0": -2.33}, "r²SCAN_lowest_sites": {"cell 1": {"from_its_crystal_eV": 0.88, "film's_bonds_changed": {"broken": {"Si–H": 1}}, "neighbours_Å": "H 1.56, N 2.17, Si 2.21", "guest's_Bader_charge_e": -0.44, "cell's_moment_μB": 0, "highest_filled_level": {"over_the_film's_valence_edge_eV": 0.12, "share_on_the_guest": 0.6}, "lowest_empty_level": {"over_the_film's_valence_edge_eV": 3.46, "share_on_the_guest": 0.23}, "atoms_within_3.6_Å_of_the_guest_xyz": "H 0.60 0.72 -1.25; N -0.71 -1.11 1.72; Si -0.82 -0.53 -1.99; H -0.18 2.17 0.83; H 0.13 -1.44 -2.72; H 2.56 -0.71 1.60; Si 0.61 -1.04 2.93; Si -1.11 -2.80 1.12; H 0.31 -3.08 -0.98; Si -2.30 -0.43 2.29; C -0.31 2.84 1.69; N -3.26 -0.10 0.82; H 0.74 0.40 3.27; C -2.42 -1.57 -1.83; N -1.20 0.74 -3.12; H -1.01 1.69 -2.84; C -0.59 -3.50 -0.54; H 3.26 -1.51 -0.21"}, "cell 2": {"from_its_crystal_eV": 1.01, "film's_bonds_changed": {"broken": {"Si–H": 1}}, "neighbours_Å": "H 1.57, N 2.13, Si 2.26", "guest's_Bader_charge_e": -0.36, "cell's_moment_μB": 0, "highest_filled_level": {"over_the_film's_valence_edge_eV": 0.39, "share_on_the_guest": 0.54}, "lowest_empty_level": {"over_the_film's_valence_edge_eV": 3.4, "share_on_the_guest": 0.26}, "atoms_within_3.6_Å_of_the_guest_xyz": "H 0.11 -1.56 -0.09; N -0.07 2.12 0.14; Si -1.81 -0.65 1.19; H 1.45 -0.42 2.10; H 2.48 -0.80 -0.39; H -0.50 2.41 1.00; Si -1.24 2.22 -1.25; N 1.72 1.65 -1.71; H -2.36 0.08 -1.85; Si 1.66 2.50 -0.16; H -0.94 0.32 -2.86; C -1.80 0.84 -2.41; H -0.10 1.16 3.02; H -1.67 -2.88 0.28; C -2.51 -2.19 0.33; H -0.46 -1.92 2.73; C -1.29 -1.23 2.92; H -2.78 -1.94 -0.70; H 2.63 1.24 -1.94; N -3.18 0.53 1.45; C 2.44 -0.42 2.58"}, "cell 3": {"from_its_crystal_eV": 1.08, "film's_bonds_changed": {"broken": {"Si–H": 1}}, "neighbours_Å": "H 1.56, Si 2.25, N 2.35", "guest's_Bader_charge_e": -0.41, "cell's_moment_μB": 0, "highest_filled_level": {"over_the_film's_valence_edge_eV": 0.37, "share_on_the_guest": 0.57}}, "cell 4": {"from_its_crystal_eV": 0.36, "film's_bonds_changed": {"broken": {"Si–C": 1}}, "neighbours_Å": "C 2.07, Si 2.24", "guest's_Bader_charge_e": -0.31, "cell's_moment_μB": 0, "highest_filled_level": {"over_the_film's_valence_edge_eV": 0.24, "share_on_the_guest": 0.46}, "lowest_empty_level": {"over_the_film's_valence_edge_eV": 2.82, "share_on_the_guest": 0.3}, "atoms_within_3.6_Å_of_the_guest_xyz": "C 1.84 0.81 -0.49; Si -0.62 1.77 1.23; H -2.16 0.73 -0.40; H -0.42 0.39 -2.61; C -2.35 1.14 0.61; H 1.30 -1.13 2.43; H 1.01 -2.82 -0.03; Si 2.93 -0.12 0.70; H 0.34 -2.57 -1.65; Si 2.01 0.58 -2.38; Si 1.72 2.68 -0.32; H -0.54 1.64 2.71; C 0.34 0.95 -3.17; C 1.19 -3.01 -1.10; C 0.23 3.36 0.61; C 2.35 -0.82 2.45; H -2.91 -1.94 -0.76"}}}, "+1": {"mean_from_its_crystal_eV": {"r²SCAN": 2.61, "r²SCAN+rVV10": 2.56, "PBEsol": 2.51}, "mean_from_the_free_atom_eV": {"r²SCAN": -1.49, "r²SCAN+rVV10": -1.88, "PBEsol": -1.94, "HSE06": -0.81, "DD-PBE0": -0.77}, "r²SCAN_lowest_sites": {"cell 1": {"from_its_crystal_eV": 2.73, "charge_correction_in_that_eV": 0.27, "film's_bonds_changed": "none", "neighbours_Å": "H 1.61, N 2.14, N 2.40, C 2.74", "guest's_Bader_charge_e": 0.09, "cell's_moment_μB": 1.0, "guest's_Hirshfeld_moment_μB": 0.5, "highest_filled_level": {"over_the_film's_valence_edge_eV": -0.42, "share_on_the_guest": 0.35}, "lowest_empty_level": {"over_the_film's_valence_edge_eV": 0.39, "share_on_the_guest": 0.46}, "atoms_within_3.6_Å_of_the_guest_xyz": "H 0.03 1.20 1.08; N 0.14 -1.49 -1.53; Si -1.73 0.99 1.11; N 2.19 -0.97 0.05; H 2.55 -0.49 -0.77; H -1.38 1.40 -1.91; C -2.42 -0.88 0.95; Si 1.31 -2.36 -0.53; H 0.82 0.81 -2.54; Si -1.45 -2.60 0.97; Si 0.67 -0.59 -3.00; H -0.04 3.08 -0.83; N -2.36 2.31 0.16; Si -1.33 -2.43 -1.91; C 0.30 -3.32 0.66; H 2.12 1.21 2.48; H -0.18 -0.57 3.46; N -1.81 1.37 2.78"}, "cell 2": {"from_its_crystal_eV": 2.48, "charge_correction_in_that_eV": 0.24, "film's_bonds_changed": {"broken": {"Si–C": 1}, "made": {"Si–N": 1}}, "neighbours_Å": "H 1.75, C 2.25, N 2.50", "guest's_Bader_charge_e": 0.22, "cell's_moment_μB": 1.0, "guest's_Hirshfeld_moment_μB": 0.51, "highest_filled_level": {"over_the_film's_valence_edge_eV": 0.21, "share_on_the_guest": 0.35}, "lowest_empty_level": {"over_the_film's_valence_edge_eV": 1.22, "share_on_the_guest": 0.46}, "atoms_within_3.6_Å_of_the_guest_xyz": "H 0.77 1.27 0.92; C -1.88 1.03 0.69; H 1.17 1.46 -1.36; N -0.12 -1.40 -2.07; Si -0.62 1.84 1.61; H -0.33 -1.94 1.78; Si -0.40 0.23 -2.89; C 1.13 1.26 -2.44; H 1.99 -0.86 2.13; N -2.47 -1.75 -0.30; Si -2.57 1.46 -0.94; Si -1.27 -2.55 -1.29; H 2.23 -2.21 -0.64; N -1.95 0.84 -2.46; C -1.16 -1.97 2.50; N -0.54 1.23 3.23; N 1.69 -0.64 3.08"}, "cell 3": {"charge_correction_in_that_eV": 0.25, "film's_bonds_changed": {"broken": {"Si–H": 2, "C–H": 1}, "made": {"Si–N": 1, "C–H": 1, "H–H": 1}}, "neighbours_Å": "H 1.92, Si 2.28, N 2.32", "guest's_Bader_charge_e": -0.4, "cell's_moment_μB": 1.0, "guest's_Hirshfeld_moment_μB": 0.42, "highest_filled_level": {"over_the_film's_valence_edge_eV": 0.96, "share_on_the_guest": 0.34}, "lowest_empty_level": {"over_the_film's_valence_edge_eV": 1.85, "share_on_the_guest": 0.36}, "atoms_within_3.6_Å_of_the_guest_xyz": "H 0.64 -1.22 -1.33; Si 0.50 1.29 1.82; N -1.06 2.05 -0.29; H 1.02 -1.91 1.01; H -1.23 -2.00 0.92; C -0.14 -1.93 -1.72; H 0.64 0.88 -2.39; H 2.81 -0.24 0.51; Si -1.99 -1.72 -1.34; Si 0.48 2.83 -0.75; N -2.11 -2.19 0.45; Si -2.58 1.47 -0.91; C 0.62 1.97 -2.41; C 1.32 2.83 1.03; N 1.37 0.33 2.97; H -0.03 -1.84 -2.80; C 1.13 -2.49 1.95; C -1.21 1.86 2.54; C -3.13 -0.24 -1.45; Si -1.92 2.72 1.07; H 3.55 -0.33 0.43; Si 0.72 -1.23 3.30"}, "cell 4": {"from_its_crystal_eV": 2.43, "charge_correction_in_that_eV": 0.29, "film's_bonds_changed": {"broken": {"Si–C": 1}}, "neighbours_Å": "C 2.10, Si 2.29", "guest's_Bader_charge_e": -0.03, "cell's_moment_μB": 1.0, "guest's_Hirshfeld_moment_μB": 0.37, "lowest_empty_level": {"over_the_film's_valence_edge_eV": -0.44, "share_on_the_guest": 0.36}, "atoms_within_3.6_Å_of_the_guest_xyz": "C 1.69 0.85 -0.90; Si -0.79 1.94 0.93; H -2.18 0.79 -0.83; H 1.17 -1.17 2.06; C -2.38 1.14 0.20; Si 2.83 -0.11 0.27; H 0.91 -2.82 -0.43; H -0.62 0.45 -2.93; C 2.20 -0.81 2.02; H -0.85 1.94 2.42; H 0.21 -2.53 -2.03; Si 1.60 2.73 -0.75; Si 1.83 0.57 -2.80; C 0.11 3.41 0.20; C 1.07 -2.97 -1.50"}}}, "+2": {"mean_from_its_crystal_eV": {"r²SCAN": 3.95, "r²SCAN+rVV10": 3.84, "PBEsol": 3.49}, "mean_from_the_free_atom_eV": {"r²SCAN": -0.15, "r²SCAN+rVV10": -0.6, "PBEsol": -0.95, "HSE06": 0.36, "DD-PBE0": 0.38}, "r²SCAN_lowest_sites": {"cell 1": {"from_its_crystal_eV": 4.33, "charge_correction_in_that_eV": 0.91, "film's_bonds_changed": {"broken": {"Si–C": 1}, "made": {"Si–N": 1}}, "neighbours_Å": "H 1.88, N 2.04, C 2.10, N 2.48", "guest's_Bader_charge_e": 0.49, "cell's_moment_μB": 0, "lowest_empty_level": {"over_the_film's_valence_edge_eV": 0.94, "share_on_the_guest": 0.39}, "atoms_within_3.6_Å_of_the_guest_xyz": "H -1.26 1.33 -0.42; N 1.29 -1.16 1.06; C -1.22 -1.14 1.28; H 0.03 1.70 1.57; N 1.75 0.79 -1.57; C -1.86 1.03 -1.33; H -2.05 -0.52 1.62; Si -1.64 -0.57 -2.31; H 1.19 2.58 0.54; Si 0.17 -1.66 2.39; Si 1.42 -2.57 -0.10; C 0.76 2.51 1.54; Si -1.65 -2.55 0.16; H 2.21 1.67 -1.34; N 1.81 -1.93 -1.63; N -0.08 -0.58 -3.11; H -2.87 0.98 -0.93; N -2.15 -1.91 -1.35; H -1.76 1.91 -1.96; Si 2.93 -0.56 -1.52; Si 2.86 -0.55 1.65; Si 0.92 0.85 -3.15"}, "cell 2": {"from_its_crystal_eV": 4.03, "charge_correction_in_that_eV": 1.14, "film's_bonds_changed": {"broken": {"Si–C": 1}, "made": {"Si–N": 1}}, "neighbours_Å": "H 1.68, C 2.02, N 2.23, N 2.52", "guest's_Bader_charge_e": 0.37, "cell's_moment_μB": 0, "lowest_empty_level": {"over_the_film's_valence_edge_eV": 0.43, "share_on_the_guest": 0.34}, "atoms_within_3.6_Å_of_the_guest_xyz": "H 1.09 1.13 0.62; C -1.35 1.37 0.64; N -1.71 -1.40 -0.34; N 0.53 -1.21 -2.15; H 0.31 -1.80 1.74; Si -0.07 2.10 1.58; H 1.81 1.51 -1.36; Si -0.61 -2.35 -1.38; Si -2.00 1.75 -1.06; Si 0.24 0.44 -2.95; Si -2.02 -1.78 1.36; N -1.31 1.08 -2.53; C -0.53 -1.79 2.45; C 1.76 1.44 -2.44; H 2.58 -0.69 2.07; Si -3.02 0.92 1.25; N 0.08 1.44 3.14; H 2.88 -1.94 -0.71; N 0.04 -3.56 -0.28"}, "cell 3": {"from_its_crystal_eV": 3.02, "charge_correction_in_that_eV": 0.9, "film's_bonds_changed": {"broken": {"Si–H": 2}, "made": {"Si–N": 1, "N–H": 1}}, "guest's_Bader_charge_e": -0.4, "cell's_moment_μB": 0, "highest_filled_level": {"over_the_film's_valence_edge_eV": -0.9, "share_on_the_guest": 0.47}, "lowest_empty_level": {"over_the_film's_valence_edge_eV": 2.23, "share_on_the_guest": 0.23}}, "cell 4": {"from_its_crystal_eV": 4.41, "charge_correction_in_that_eV": 1.13, "film's_bonds_changed": {"broken": {"Si–H": 1}}, "neighbours_Å": "H 1.53, H 1.67, N 2.12, N 2.32, Si 2.37", "guest's_Bader_charge_e": 0.22, "cell's_moment_μB": 0, "lowest_empty_level": {"over_the_film's_valence_edge_eV": 0.41, "share_on_the_guest": 0.3}, "atoms_within_3.6_Å_of_the_guest_xyz": "H -0.11 1.06 -1.11; H 0.87 1.30 0.60; N -1.43 -1.35 -0.82; N -0.32 -1.63 1.62; Si -2.37 0.03 -0.04; Si 1.56 0.92 2.08; H 1.53 0.77 -2.38; Si -1.18 -2.67 0.43; N 2.09 -2.05 -0.46; Si -1.16 -0.49 2.82; C -2.57 0.40 1.80; H 3.05 -0.49 0.89; C 2.58 -0.57 1.86; Si -0.90 -1.74 -2.61; Si 1.37 -2.03 2.19; C 0.30 0.60 3.33; H -2.14 2.65 0.20; C 2.50 0.27 -2.35; H 2.92 -1.86 0.08; Si 2.36 -1.56 -2.09; H 3.11 0.76 -1.58"}}}}, "doubts": ["Some of these results are doubtful; see the notes after them."], "notes_on_the_results": {"doubts": ["At charge +2 in cell 4, the film ends 0.07 eV lower in r²SCAN once the guest is taken out again, and that gain isn't counted."]}, "run_times": ["the guest's starting places, by geometry alone, 4 runs: 11 to 20 s each on 4 vCPUs (AMD EPYC 9755).", "relaxations with a learned potential, and not DFT, 32 runs (141 atoms): 3 to 33 s each on one shared H100.", "relaxations at each charge, in r²SCAN at the searches' cutoff, in our DFT code, 4 runs (141 atoms): 150 to 164 s each on one H100.", "single points in r²SCAN, then r²SCAN+rVV10, then PBEsol, with the search for lower states, in our DFT code, 20 runs (140 to 141 atoms): 51 to 425 s each on 8 vCPUs (AMD EPYC, AMD EPYC 9755).", "single points in HSE06, then DD-PBE0, with the search for lower states, in our DFT code, 4 runs (140 atoms): 12 to 20 s each on one H200.", "relaxations of the film with the guest taken out, in r²SCAN at the searches' cutoff, in our DFT code, 5 runs (140 atoms): 245 to 421 s each on 4 vCPUs (AMD EPYC 9755).", "single points in HSE06, then DD-PBE0, with the search for lower states, in our DFT code, 16 runs (141 atoms): 23 to 41 s each on one H100.", "single points in r²SCAN, with the search for lower states, in our DFT code, 4 runs (140 atoms): 49 to 144 s each on 8 vCPUs (AMD EPYC 9755).", "relaxations at each charge, in r²SCAN at the searches' cutoff, in our DFT code, 4 runs (141 atoms): 173 to 219 s each on 4 vCPUs (AMD EPYC 9755).", "the free atom in r²SCAN, in our DFT code (1 atoms): 465 s on 8 vCPUs (AMD EPYC).", "the free atom in r²SCAN+rVV10, in our DFT code (1 atoms): 400 s on 8 vCPUs (AMD EPYC).", "the free atom in PBEsol, in our DFT code (1 atoms): 123 s on 8 vCPUs (AMD EPYC).", "the free atom in HSE06, in our DFT code (1 atoms): 120 s on 8 vCPUs (AMD EPYC).", "the free atom in DD-PBE0, in our DFT code (1 atoms): 96 s on 8 vCPUs (AMD EPYC 9755).", "the guest's own crystal, relaxed in r²SCAN, in our DFT code (1 atoms): 10 s on 8 vCPUs (AMD EPYC).", "the guest's own crystal, relaxed in r²SCAN+rVV10, in our DFT code (1 atoms): 13 s on 8 vCPUs (AMD EPYC).", "the guest's own crystal, relaxed in PBEsol, in our DFT code (1 atoms): 11 s on 8 vCPUs (AMD EPYC)."]}